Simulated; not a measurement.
{"formula": "FeGe", "space_group": "P2_13", "property": "surface energy and work function", "of": {"face": "(1 1 1)", "terminations": ["Fe, with Ge at 0.60 Å beneath it as cut", "Ge, with 3 Fe at 0.92 Å beneath it as cut"]}, "method": {"name": "r²SCAN on a slab", "program": "dft", "known_error": "In our r²SCAN tests on four faces of Fe and Ni, work functions were 0.25 to 1.0 eV too low, and Fe's mean surface energy matched measurement; other magnets' are untested."}, "notes": ["The slab was started in the crystal's magnetic order, and no other was tried at the face.", "The surface stress is rough: in our test on one face of a metal, it went from 0.8 to 1.9 N/m with the mesh and the thickness.", "The moments are sizes, for each element's outermost atoms, however deep those lie. Each is within a sphere whose radius is about 0.4 of its atom's shortest bond, so a change in that bond at the face changes the value by that alone.", "The cut breaks 31.1 Fe–Ge (2.44 to 2.69 Å), 15.5 Fe–Fe (2.77 to 2.97 Å) and 5.2 Ge–Ge (2.81 Å) bonds per nm², for the two new faces together.", "The slab's two sides differ, so its energy and stress are their means, and any pair of numbers is in the order of the terminations.", "The slab is bare and stoichiometric. A learned potential (PET-OMat) chose its cut and starting positions, from which r²SCAN relaxed it, with its middle held. A reconstruction may have been missed, and no other thickness was tried.", "The remaining notes are on the crystal's structure and ground state.", "A real form can lie above another if it is made at high pressure or temperature. DFT can also misrank two forms, as r²SCAN puts rutile above anatase, and hcp Co above bcc.", "r²SCAN puts the magnetic metals Cr, Fe and Co too low in energy beside many of their compounds, so one that has been made can seem unstable, most of all where that element is among its competing phases.", "r²SCAN can give a metal moments that are too large, or that the real one lacks, and can choose the wrong order."], "caution": "Some of these results are doubtful; see the notes after them.", "values": {"mean_surface_energy_J_per_m2": 1.27, "work_function_eV": [4.31, 4.65], "mean_tensile_surface_stress_averaged_over_directions_N_per_m": 1.2, "outer_atoms_move_out_from_slab_middle_A": [{"Fe": -0.18}, {"Ge": 0.11}], "moment_within_spheres_of_topmost_atoms_μB": [{"Fe": 2.55}, {"Fe": 2.46}], "their_moment_within_spheres_in_the_crystal_μB": [{"Fe": 2.26}, {"Fe": 2.26}]}, "structure": {"cell": {"a": 4.723}, "sites": [["Fe", "4a", 0.1146, 0.1146, 0.1146], ["Ge", "4a", 0.4074, 0.4074, 0.4074]], "relaxed_in": "r²SCAN", "starting_structure": "a measured one from the Crystallography Open Database", "slab": {"atoms": 32, "thickness_A": 10.9, "surface_cell": {"a": 6.64, "b": 6.66, "gamma": 60.8}}}, "ground_state": {"method": "r²SCAN", "program": "dft", "energy_above_hull_meV_per_atom": 164, "magnetic_order": "antiferromagnetic"}, "notes_on_the_results": {"notes": ["Relaxing moves Ge atoms by up to 1.1 Å, so the values are of a face that has rearranged, and may no longer end as it was cut.", "Another cut of this face gives 1.25 J/m², as the mean of its two sides.", "The remaining notes are on the crystal's structure and ground state.", "Another structure of this formula, one from the Materials Project in space group P6/mmm, lies 105 meV per atom below the crystal.", "In its magnetic order, a distortion strains the crystal by up to 1.7% and shifts atoms by up to 0.09 Å, which is averaged out in the structure that is given."]}, "run_times": {"this_property": ["The learned potential PET-OMat, first guess at the structure, which DFT may not use (8 atoms): 10 s on 4 vCPUs (AMD EPYC).", "The learned potential PET-OMat, screening and relaxations of candidate slabs, 4 runs (at most 96 atoms): from 45 s (1 face) to 2.3 min (8 faces) on 16 vCPUs, summing to 6.0 min.", "r²SCAN relaxation in a fixed cell, 4 runs (spin-polarised, cell with vacuum): from 12 min (24 atoms, 64 k-points, 7 steps) to 2.0 h (64 atoms, 24 k-points, 6 steps) on 16 vCPUs (AMD EPYC), summing to 3.8 h.", "r²SCAN single point, 7 runs (spin-polarised): from 3.3 min (8 atoms, 2,160 k-points) to 27 min (16 atoms, 1,080 k-points) on 16 vCPUs (AMD EPYC), summing to 78 min.", "r²SCAN single point (64 atoms, 45 k-points, spin-polarised, cell with vacuum): 38 min on 32 vCPUs (AMD EPYC).", "Together these used 104 vCPU-hours.", "These runs were for 4 cuts of its faces together."]}}